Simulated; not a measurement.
{"formula": "Ti2CBi", "space_group": "R-3m", "property": "Bader charges", "method": {"name": "r²SCAN, with Bader's analysis of the density", "program": "our DFT code", "known_error": "In our tests on over 100 crystals, our DFT code's and VASP's mean charges of an element differed by 0.01 e in the median, and by about 0.3 e at most, in perchlorates, where our DFT code's match a calculation with all the electrons."}, "notes": ["A Bader charge is not an oxidation state: in a salt it's usually smaller, and in an alloy it also counts how the atoms share the space.", "Our own script averages the atoms' charges, and gives any maximum of the density on a bond between two like atoms of a non-metal or metalloid to those atoms.", "Electrons between the atoms, as in an electride, count as an atom's unless the density has a maximum there.", "The values leave out spin–orbit coupling."], "caution": "The crystal's structure or ground state is in some doubt; see the notes after the results.", "values": {"mean_charges_e": {"Ti": 1.47, "C": -2.18, "Bi": -0.75}, "mean_basin_volumes_Å3": {"Ti": 10.3, "C": 14.9, "Bi": 29.0}}, "structure": {"cell": {"a": 3.288, "c": 20.658}, "sites": [["Ti", "6c", 0, 0, 0.2838], ["C", "3a", 0, 0, 0], ["Bi", "3b", 0, 0, 0.5]], "relaxed_in": "r²SCAN", "starting_structure": "a calculated one from the Alexandria database"}, "ground_state": {"method": "r²SCAN", "program": "our DFT code", "energy_above_hull_meV_per_atom": 81, "magnetic_order": "ferromagnetic", "kind_of_order_is_decided_in_this_method": false}, "notes_on_the_results": {"notes": ["The remaining notes are on the crystal's structure and ground state.", "The crystal lies 81 meV per atom above another structure of this formula, one built by analogy with a form of Ti₂AuC, in space group P2_1/m.", "The magnetic order is undecided, since the lowest states are too close to rank with confidence. DFT often gives a metal weak moments that the real one lacks, so this one's may not be real."]}, "run_times": {"this_property": ["Our DFT code, r²SCAN single point with Bader charges (4 atoms, 3,200 k-points, spin-polarised): 60 s on 4 vCPUs (Intel Xeon)."]}}